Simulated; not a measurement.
{"formula": "La3WO6Cl3", "space_group": "P6_3/m", "property": "Bader charges", "method": {"name": "r²SCAN, with Bader's analysis of the density", "program": "our DFT code", "known_error": "In our tests on over 100 crystals, our DFT code's and VASP's mean charges of an element differed by 0.01 e in the median, and by about 0.3 e at most, in perchlorates, where our DFT code's match a calculation with all the electrons."}, "notes": ["A Bader charge is not an oxidation state: in a salt it's usually smaller, and in an alloy it also counts how the atoms share the space.", "Our own script averages the atoms' charges, and gives any maximum of the density on a bond between two like atoms of a non-metal or metalloid to those atoms.", "The values leave out spin–orbit coupling.", "The remaining notes are on the crystal's structure and ground state.", "In a wide-gap oxide of Ti, V, Nb, Ta, Mo or W, the gap in r²SCAN is typically 0 to 15% below the measured edge of absorption, by our tests."], "values": {"mean_charges_e": {"La": 2.21, "W": 3.07, "O": -1.24, "Cl": -0.75}, "mean_basin_volumes_Å3": {"La": 17.8, "W": 9.1, "O": 12.1, "Cl": 25.0}}, "structure": {"cell": {"a": 9.446, "c": 5.447}, "sites": [["La", "6h", 0.4054, 0.0899, 0.25], ["W", "2c", "1/3", "2/3", 0.25], ["O", "12i", 0.1635, 0.5273, 0.0229], ["Cl", "6h", 0.0476, 0.8062, 0.25]], "relaxed_in": "r²SCAN", "starting_structure": "a measured one from the Crystallography Open Database"}, "ground_state": {"method": "r²SCAN", "program": "our DFT code", "energy_above_hull_meV_per_atom": 0, "magnetic_order": "none"}, "run_times": {"this_property": ["Our DFT code, r²SCAN single point with Bader charges (26 atoms, 112 k-points): 14 s on 16 vCPUs (AMD EPYC)."]}}